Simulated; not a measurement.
{"material": "amorphous SiO₂/largely crystalline HfO₂ with an oxide layer of 75% Te and 25% Ga", "family": "dipole layers between amorphous silica and largely crystalline hafnia", "design": {"dopant": "Ga", "codopant": "Te", "share": 75}, "added_cations_1e14_per_cm2": {"Ga": 1.81, "Te": 5.44}, "method": "Learned potentials made this structure. NEP89 quenched the two films, and PET-MAD relaxed them, and then, with every mass set to 25 u, melted the middle of the stack at 5000 K, held it at 3200 K for 4.5 ps, cooled it to 1400 K in 9 ps and then to 100 K, and relaxed it. r²SCAN at 500 eV (PAW, Γ point, dipole correction) then relaxed it for up to 12 steps, towards 0.12 eV/Å. Atoms tagged 0 stayed where the potentials put them, and those tagged 2 moved as one body. The undoped stacks' and crystalline oxides' values were calculated beforehand in the DFT code, with the same PAW files. A threshold shift is the vacuum step of a blank, which is the same stack with a layer of HfO₂, less this stack's.", "check_against_measurements": "This method missed its check: for six elements, differences between mean shifts were 0.32 V off, where 0.25 was allowed and predicting no change gives 0.44. That supports a large change's direction, and not its size. The other quantities are unchecked. No measured shift was compared for Ga. No measured shift was compared for Te.", "limits": "There is no silicon channel, gate metal or fixed charge, and the layer was put at the interface by hand. The potentials have no explicit long-range electrostatics. PET-MAD's energies favour large dipoles more than r²SCAN's do, so it probably exaggerates differences between layers. The slab's free faces can set its gap. The melt's height is fixed by an assumed volume for each oxide, which the added thickness mostly repeats.", "note": "This is one small glass. Its step scatters from glass to glass by 0.6 to 1.2 V, depending on the layer, so only the mean of many is a prediction. A state's shares are as the DFT code divides it among the atoms, and another division would give other shares.", "zero_of_the_shifts": "The blank only adds HfO₂ to HfO₂, which should shift nothing, yet its vacuum step lies 0.26 ± 0.05 V from that of the stack with no layer, for an unknown cause. So the zero of these shifts is unsure by about that much, and those from the blank were mostly more negative than the measured ones.", "threshold_shift_of_all_cells_V": {"mean": -0.64, "standard_error": 0.068, "cells": 127, "mean_from_the_stack_with_no_layer": -0.374}, "r2SCAN": {"vacuum_step_hafnia_less_silica_eV": -1.139, "slab_gap_eV": 3.379, "highest_filled_state_shares": {"O": 0.95, "Si": 0.0, "Hf": 0.04, "Te": 0.0, "Ga": 0.0}, "lowest_empty_state_shares": {"O": 0.48, "Si": 0.02, "Hf": 0.04, "Te": 0.46, "Ga": 0.0}, "threshold_shift_V": -0.537, "largest_force_left_eV_per_angstrom": 0.102, "dopants": {"Ga": {"effective_coordination_number": 3.99, "oxygen_bond_angstrom": 1.827, "share_of_its_oxygens_on_Si": 0.62, "share_of_its_oxygens_on_Hf": 0.25}, "Te": {"effective_coordination_number": 3.18, "oxygen_bond_angstrom": 1.916, "share_of_its_oxygens_on_Si": 0.38, "share_of_its_oxygens_on_Hf": 0.57}}, "Si_O_Si_bridges": 41, "oxygens_on_one_Si": 14, "O_O_bonds": 0}, "structure_from_the_learned_potentials": {"cell_angstrom": [10.5, 10.5, 30.0], "elements": "O O O O Si O O Si Si Si O O Si O O O O Si Si O O O O O Si Si O Si O O O O O Si Si Si O Si Si Si Si O O O O O O Si O O O O O O O O O O Si Si Si O O Si O O Si O O O Si O O O Hf O O Hf O O O Hf O O Hf O Hf Hf O O O O Hf Hf Hf O O O Hf Hf O O O O O O O Hf Hf Hf Hf O O Hf Hf O O O O Hf O O Hf Hf O Hf O Hf O O O Hf O O O O O O Hf O O O O O O O O Te O O Ga O O Ga O O O O O Te Te O O Te Te O Te", "tags": "01001011111001110110111010011010100000000111001001101010000100000110111021211212122221222112111221122222221111111222111112112112121212122222121111111111111111111111111", "positions_angstrom": [[6.782, 2.084, 7.618], [8.222, 9.141, 10.759], [2.41, 1.189, 8.415], [6.141, 0.869, 5.378], [0.276, 0.997, 11.613], [6.708, 7.78, 6.646], [6.495, 5.148, 11.773], [6.69, 8.4, 15.516], [9.895, 5.251, 9.885], [5.705, 6.388, 11.151], [4.928, 2.326, 12.325], [4.824, 8.987, 5.499], [7.979, 6.825, 7.064], [6.214, 3.148, 10.176], [4.63, 6.108, 10.006], [0.63, 4.721, 10.813], [10.348, 5.186, 8.3], [2.695, 0.466, 9.794], [8.298, 7.697, 9.989], [9.706, 1.882, 8.02], [9.659, 0.888, 10.431], [7.376, 0.385, 12.665], [9.518, 6.74, 10.497], [5.014, 4.557, 7.815], [7.336, 3.902, 11.109], [10.426, 5.354, 6.684], [1.465, 5.712, 6.232], [4.985, 8.588, 12.841], [2.249, 9.419, 9.431], [2.702, 5.34, 8.51], [8.562, 4.351, 10.133], [10.083, 3.88, 6.128], [8.058, 3.622, 16.378], [9.359, 0.531, 8.854], [7.016, 2.098, 6.005], [4.957, 0.007, 6.106], [5.346, 5.989, 5.556], [6.513, 0.741, 8.475], [1.21, 9.049, 8.138], [5.143, 7.518, 6.166], [9.977, 2.309, 6.474], [6.818, 7.179, 10.314], [10.335, 1.888, 15.578], [4.955, 0.448, 18.814], [9.336, 6.486, 6.189], [7.905, 10.429, 8.493], [4.144, 1.05, 10.189], [2.366, 6.455, 7.383], [0.948, 1.643, 6.139], [5.627, 9.343, 11.589], [6.507, 0.704, 10.128], [7.331, 5.355, 7.254], [0.376, 10.213, 12.644], [8.602, 1.874, 5.665], [3.787, 3.622, 10.107], [1.222, 7.476, 7.928], [6.362, 3.542, 5.605], [3.753, 7.246, 7.029], [2.174, 0.802, 6.819], [7.099, 2.331, 16.291], [5.979, 4.816, 6.534], [10.334, 9.829, 8.413], [5.356, 10.391, 7.704], [4.13, 4.898, 9.131], [1.809, 9.721, 6.791], [1.746, 1.062, 10.953], [4.798, 2.472, 10.731], [3.577, 0.885, 5.998], [7.82, 3.062, 12.367], [2.512, 9.661, 16.251], [7.01, 10.15, 11.284], [8.545, 7.534, 8.384], [7.619, 5.613, 22.796], [6.144, 2.322, 17.61], [2.367, 6.732, 23.092], [1.009, 4.932, 13.744], [6.307, 2.152, 14.927], [9.369, 1.48, 23.094], [0.978, 7.473, 15.917], [7.617, 8.139, 22.604], [10.051, 1.174, 20.771], [4.117, 4.148, 24.192], [4.109, 2.892, 22.609], [5.867, 8.104, 24.555], [2.367, 1.483, 23.094], [1.588, 0.106, 18.491], [5.869, 6.73, 23.087], [4.116, 9.397, 24.19], [2.37, 5.298, 24.622], [9.172, 7.05, 20.968], [6.602, 6.862, 16.136], [0.614, 8.138, 22.606], [7.456, 8.364, 20.467], [4.06, 7.572, 20.252], [4.23, 9.907, 17.321], [5.87, 5.296, 24.616], [0.615, 2.889, 22.611], [7.867, 10.198, 19.803], [7.359, 4.734, 20.501], [5.868, 1.481, 23.092], [9.368, 2.853, 24.564], [2.365, 8.105, 24.562], [5.867, 0.045, 24.619], [2.368, 0.047, 24.62], [4.117, 0.366, 22.8], [7.617, 2.888, 22.608], [1.958, 0.893, 14.513], [1.366, 8.56, 17.668], [6.917, 1.336, 19.405], [1.501, 1.196, 16.628], [0.511, 6.309, 20.16], [8.112, 2.868, 19.841], [6.954, 5.239, 18.579], [0.617, 9.394, 24.191], [7.618, 9.393, 24.189], [9.368, 0.043, 24.62], [0.117, 2.488, 18.131], [6.034, 8.465, 14.06], [1.54, 4.27, 20.267], [4.144, 0.24, 20.61], [9.561, 4.852, 19.954], [7.618, 0.364, 22.802], [3.66, 4.298, 20.457], [10.419, 3.021, 20.022], [9.367, 8.102, 24.558], [0.984, 10.245, 20.436], [6.105, 6.709, 20.939], [7.619, 4.147, 24.189], [5.812, 1.344, 21.039], [9.366, 5.296, 24.618], [2.786, 9.26, 20.699], [0.618, 4.145, 24.195], [2.391, 1.272, 20.962], [5.866, 2.856, 24.56], [5.64, 4.0, 20.756], [0.618, 0.362, 22.801], [0.62, 5.611, 22.802], [2.366, 2.856, 24.566], [9.369, 6.73, 23.089], [4.109, 8.141, 22.606], [3.39, 8.323, 18.321], [4.116, 5.615, 22.801], [7.692, 7.814, 18.536], [5.455, 9.068, 20.482], [4.077, 5.777, 19.33], [2.363, 6.636, 21.028], [3.696, 1.328, 16.679], [1.441, 3.859, 12.334], [0.456, 8.441, 19.51], [2.168, 3.238, 16.661], [9.808, 3.27, 16.659], [8.008, 0.958, 16.642], [8.249, 8.839, 15.57], [6.557, 1.999, 13.119], [3.72, 2.922, 18.986], [5.82, 9.384, 16.428], [10.3, 4.987, 16.31], [10.493, 10.015, 16.512], [3.604, 9.36, 13.272], [4.071, 3.137, 17.158], [1.804, 9.634, 13.99], [0.127, 2.418, 12.428], [4.806, 7.069, 12.325], [1.496, 5.693, 16.294], [7.94, 6.324, 17.431], [1.202, 6.4, 18.18], [9.141, 0.122, 15.32]]}, "structure_after_r2SCAN": {"cell_angstrom": [10.5, 10.5, 30.0], "elements": "O O O O Si O O Si Si Si O O Si O O O O Si Si O O O O O Si Si O Si O O O O O Si Si Si O Si Si Si Si O O O O O O Si O O O O O O O O O O Si Si Si O O Si O O Si O O O Si O O O Hf O O Hf O O O Hf O O Hf O Hf Hf O O O O Hf Hf Hf O O O Hf Hf O O O O O O O Hf Hf Hf Hf O O Hf Hf O O O O Hf O O Hf Hf O Hf O Hf O O O Hf O O O O O O Hf O O O O O O O O Te O O Ga O O Ga O O O O O Te Te O O Te Te O Te", "tags": "01001011111001110110111010011010100000000111001001101010000100000110111021211212122221222112111221122222221111111222111112112112121212122222121111111111111111111111111", "positions_angstrom": [[6.782, 2.084, 7.618], [8.209, 9.102, 10.741], [2.41, 1.189, 8.415], [6.141, 0.869, 5.378], [0.234, 0.944, 11.58], [6.708, 7.78, 6.646], [6.432, 5.025, 11.76], [6.415, 8.061, 15.539], [9.891, 5.216, 9.878], [5.72, 6.314, 11.151], [4.885, 2.345, 12.296], [4.824, 8.987, 5.499], [7.979, 6.825, 7.064], [6.214, 3.068, 10.132], [4.67, 6.12, 9.961], [0.609, 4.629, 10.809], [10.348, 5.186, 8.3], [2.673, 0.459, 9.793], [8.328, 7.655, 9.996], [9.706, 1.882, 8.02], [9.605, 0.919, 10.415], [7.321, 0.308, 12.628], [9.574, 6.717, 10.485], [5.014, 4.557, 7.815], [7.323, 3.831, 11.08], [10.426, 5.354, 6.684], [1.465, 5.712, 6.232], [4.863, 8.499, 12.786], [2.242, 9.413, 9.432], [2.702, 5.34, 8.51], [8.539, 4.345, 10.123], [10.083, 3.88, 6.128], [7.79, 3.302, 16.319], [9.359, 0.531, 8.854], [7.016, 2.098, 6.005], [4.957, 0.007, 6.106], [5.346, 5.989, 5.556], [6.513, 0.741, 8.475], [1.21, 9.049, 8.138], [5.143, 7.518, 6.166], [9.977, 2.309, 6.474], [6.895, 7.068, 10.38], [9.999, 1.524, 15.371], [4.554, 0.179, 18.64], [9.336, 6.486, 6.189], [7.905, 10.429, 8.493], [4.114, 1.042, 10.192], [2.366, 6.455, 7.383], [0.948, 1.643, 6.139], [5.6, 9.226, 11.565], [6.453, 0.628, 10.119], [7.331, 5.355, 7.254], [0.28, 10.064, 12.445], [8.602, 1.874, 5.665], [3.788, 3.632, 10.104], [1.222, 7.476, 7.928], [6.362, 3.542, 5.605], [3.753, 7.246, 7.029], [2.174, 0.802, 6.819], [6.828, 2.019, 16.196], [5.979, 4.816, 6.534], [10.334, 9.829, 8.413], [5.356, 10.391, 7.704], [4.13, 4.898, 9.131], [1.809, 9.721, 6.791], [1.709, 1.073, 10.93], [4.777, 2.459, 10.707], [3.577, 0.885, 5.998], [7.812, 2.97, 12.324], [2.224, 9.303, 15.993], [6.963, 10.066, 11.257], [8.545, 7.534, 8.384], [7.208, 5.356, 22.579], [5.8, 2.011, 17.447], [1.956, 6.476, 22.875], [1.024, 4.836, 13.69], [6.081, 1.906, 14.807], [8.958, 1.224, 22.877], [0.693, 7.159, 15.61], [7.205, 7.883, 22.387], [9.694, 0.9, 20.496], [3.706, 3.892, 23.975], [3.698, 2.635, 22.392], [5.456, 7.848, 24.338], [1.955, 1.227, 22.877], [1.336, -0.206, 18.241], [5.458, 6.474, 22.87], [3.705, 9.141, 23.973], [1.958, 5.042, 24.405], [8.798, 6.774, 20.771], [6.36, 6.461, 15.932], [0.203, 7.882, 22.389], [7.064, 8.016, 20.234], [3.629, 7.259, 20.028], [3.869, 9.57, 17.181], [5.459, 5.04, 24.399], [0.204, 2.633, 22.394], [7.48, 9.845, 19.582], [6.9, 4.406, 20.32], [5.457, 1.225, 22.875], [8.957, 2.597, 24.347], [1.954, 7.849, 24.345], [5.456, -0.211, 24.402], [1.957, -0.209, 24.403], [3.706, 0.11, 22.583], [7.206, 2.632, 22.391], [1.732, 0.612, 14.357], [0.985, 8.227, 17.416], [6.537, 0.993, 19.219], [1.213, 0.888, 16.414], [0.088, 6.038, 19.891], [7.714, 2.541, 19.677], [6.448, 4.844, 18.37], [0.206, 9.138, 23.974], [7.207, 9.137, 23.972], [8.957, -0.213, 24.404], [-0.183, 2.205, 17.904], [5.769, 8.448, 14.116], [1.085, 4.003, 20.037], [3.755, -0.073, 20.428], [9.101, 4.604, 19.596], [7.207, 0.108, 22.585], [3.213, 3.954, 20.204], [9.978, 2.76, 19.76], [8.955, 7.846, 24.341], [0.617, 9.978, 20.16], [5.715, 6.379, 20.726], [7.208, 3.891, 23.972], [5.434, 1.022, 20.841], [8.955, 5.04, 24.401], [2.376, 8.974, 20.494], [0.207, 3.889, 23.978], [2.023, 1.007, 20.736], [5.455, 2.6, 24.343], [5.195, 3.659, 20.524], [0.207, 0.106, 22.584], [0.208, 5.355, 22.585], [1.955, 2.599, 24.349], [8.958, 6.474, 22.872], [3.698, 7.885, 22.389], [2.979, 7.999, 18.132], [3.705, 5.358, 22.584], [7.407, 7.337, 18.372], [5.048, 8.728, 20.218], [3.631, 5.458, 19.13], [1.917, 6.372, 20.804], [3.422, 0.989, 16.449], [1.439, 3.742, 12.278], [0.074, 8.172, 19.25], [1.869, 2.885, 16.347], [9.568, 2.974, 16.398], [7.708, 0.626, 16.52], [7.969, 8.507, 15.61], [6.508, 1.923, 13.044], [3.289, 2.65, 18.688], [5.536, 8.884, 16.592], [10.015, 4.665, 15.94], [10.208, 9.693, 16.35], [3.422, 9.233, 13.043], [3.75, 2.807, 16.891], [1.628, 9.367, 13.798], [0.111, 2.358, 12.429], [4.792, 6.956, 12.319], [1.198, 5.398, 15.991], [7.598, 5.821, 17.299], [0.744, 6.118, 17.897], [8.819, -0.246, 15.2]]}, "run_times": ["melt and quench of 2 cells with the learned potential PET-MAD, 64 runs (167 atoms): 2,304 to 5,700 s each on 4 vCPUs (AMD EPYC, Intel Xeon).", "r²SCAN relaxation, 128 runs (167 atoms): 124 to 1,288 s each on 16 vCPUs (AMD EPYC, Intel Xeon).", "HSE06 single point, 3 runs (167 atoms): 437 to 602 s each on 16 vCPUs (AMD EPYC)."]}